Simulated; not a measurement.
{"formula": "NaSmCoWO6", "space_group": "P2_1", "property": "band gap and magnetic moments under pressure", "method": {"name": "r²SCAN+U (U = 2.3 eV on Co and 3 eV on W), from cells of slightly less and more volume with the shape and atoms relaxed, at 0 K", "program": "our DFT code", "known_error": "In our tests of r²SCAN on nine mostly stiff crystals without moments, the gap's dE/d ln V was on average 1.0 eV from the measured one and its dE/dP 7 meV per GPa, though a soft crystal's error per GPa can be many times that, and those tests say nothing of a magnet's slopes; none of those tests used our PAW files with 4f in the core."}, "notes": ["With 4f held in the core, the band edges are those of the other electrons, and the real crystal may have a 4f level between them.", "The slopes leave out spin–orbit coupling, which can change them.", "The remaining notes are on the crystal's structure and ground state.", "Sm is calculated as trivalent, with its 4f electrons held in the core, so their moment and levels are left out. Its PAW file is pslibrary's, regenerated with an added f projector that was set by agreement with VASP.", "Sm's empty 4f level may really lie below the conduction band, and narrow the gap.", "The ground state's band edges weren't searched for again with spin–orbit coupling, so its gap with that may be too wide. VASP's runs for spin–orbit coupling didn't start from the ground state's filling of the orbitals, and with a U they may have ended in others.", "In our tests on oxides, the gap in r²SCAN with a U missed measured ones by 0.5 eV on average, and was about as often too wide as too narrow.", "With spin–orbit coupling a gap in r²SCAN+U is usually too narrow, so it needn't be nearer the real one than the gap without.", "The ground state's values with spin–orbit coupling are our DFT code's without it, plus the changes that VASP finds in r²SCAN+U, since our DFT code can't add it with our PAW files that hold 4f electrons in the core.", "r²SCAN+U can choose the wrong magnetic order, or give one to a crystal that really has none."], "values": {"gap_slope_with_pressure_meV_per_GPa": -20.7, "gap_slope_with_log_volume_eV": 2.96, "least_direct_gap_slope_with_log_volume_eV": 2.66, "log_moment_slope_with_log_volume": 0.02, "hydrostatic_bulk_modulus_GPa": 143}, "structure": {"cell": {"a": 5.415, "b": 5.543, "c": 7.83, "beta": 90.3}, "sites": [["Na", "2a", 0.246, 0, 0.0007], ["Sm", "2a", 0.2627, 0.0906, 0.5001], ["Co", "2a", 0.2505, 0.5391, 0.7525], ["W", "2a", 0.2418, 0.535, 0.2328], ["O", "2a", 0.0448, 0.219, 0.7793], ["O", "2a", 0.0715, 0.2414, 0.2148], ["O", "2a", 0.1563, 0.508, 0.4936], ["O", "2a", 0.3302, 0.5652, 0.0107], ["O", "2a", 0.4446, 0.8082, 0.3092], ["O", "2a", 0.4725, 0.835, 0.6927]], "relaxed_in": "r²SCAN+U (U = 2.3 eV on Co and 3 eV on W)", "starting_structure": "a calculated one from the Open Quantum Materials Database"}, "ground_state": {"method": "r²SCAN+U", "program": "our DFT code", "energy_above_hull_meV_per_atom": 0, "band_gap_eV": 2.88, "band_gap_with_spin_orbit_eV": 2.75, "magnetic_order_without_4f_moments": "antiferromagnetic"}, "notes_on_the_results": {"notes": ["With 2% less and more volume (steps of 0.02 in ln V), and the shape and atoms relaxed, in the same magnetic order, the pressure changes by +3.01 and −2.72 GPa, which is a bulk modulus of 143 GPa. Each 1% of volume changes a by 0.32%, b by 0.33% and c by 0.35%, and the angles too.", "The r²SCAN+U gap changes by −60 meV when squeezed and by +59 meV when stretched, so dE/d ln V is 2.96 eV and dE/dP is −20.7 meV per GPa.", "The least direct gap changes by −54 meV when squeezed and by +53 meV when stretched, so its dE/d ln V is 2.66 eV and its dE/dP is −18.6 meV per GPa.", "The integral of the spin density's size, which is 0.30 μB per atom, changes by −0.05% when squeezed and by +0.04% when stretched, so d ln m/d ln V is 0.02."]}, "run_times": {"this_property": ["Our DFT code, r²SCAN+U relaxation in a fixed cell, 7 runs (40 atoms, 96 k-points, spin-polarised): from 3.9 min (3 steps) to 7.0 min (5 steps) on 16 vCPUs (AMD EPYC), summing to 40 min.", "Our DFT code, r²SCAN+U single point with band energies, 3 runs (40 atoms, 96 k-points, bands at 35 k-points, spin-polarised): 1.8 to 2.2 min each on 16 vCPUs (AMD EPYC), summing to 6.0 min.", "Together these used 12 vCPU-hours."]}}